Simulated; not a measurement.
{"property": "core-level binding energies and their shifts (XPS)", "surface": "α-cristobalite SiO₂(101) with 4.9 single silanols per nm²", "species": "What this step leaves on the surface.", "step": "First ligand exchange, on α-cristobalite SiO₂(101) with 4.9 single silanols per nm²: HfCp(NMe₂)₃ binds at O–H and loses NMe₂ as HNMe₂", "equation": "O–H* + HfCp(NMe₂)₃ → O–Hf(C₅H₅)(NMe₂)₂* + HNMe₂", "notation": "A star marks what is bound to the surface. Cp is cyclopentadienyl and NMe₂ is dimethylamido.", "molecules": ["HfCp(NMe₂)₃, (cyclopentadienyl)tris(dimethylamido)hafnium", "HNMe₂, dimethylamine"], "structure_from": "r²SCAN+rVV10 in our DFT code relaxed it, after a search with a learned potential. In that functional the step's energy is -1.80 eV, where a negative one is downhill. That doesn't show that the step occurs, and the product may have lower forms.", "series": ["Core levels after a step on several surfaces: HfCp(NMe₂)₃ binds at X–H and loses NMe₂ as HNMe₂, changing the surface", "Core levels after a step on α-cristobalite SiO₂(101) with 4.9 single silanols per nm²: M(C₅H₅)(NMe₂)₃ binds at O–H and loses NMe₂ as HNMe₂, changing the central atom M", "Core levels after a step on α-cristobalite SiO₂(101) with 4.9 single silanols per nm²: a precursor of Hf binds at O–H and loses NMe₂ as HNMe₂, changing the rest of the precursor", "Core levels after a step on α-cristobalite SiO₂(101) with 4.9 single silanols per nm²: HfCp(NMe₂)₃ binds at O–H and loses L as HL, changing which ligand L reacts"], "slab": "The slab was cut from the bulk crystal, with two sheets of tetrahedra. Its lowest layers are held at the bulk's places, and their cut bonds are capped with H. Its top was annealed with the learned potential PET-MAD-S 1.6, and r²SCAN+rVV10 then chose among several forms. Here its cell has 64 O, 32 Si, 32 H, Hf, 9 C and 2 N in all, on 1.63 nm², which makes 0.61 of the added species per nm².", "definition": "A binding energy is the energy that takes one electron out of that atom's core shell, with the other electrons relaxed and the nuclei held, as in the main line of an X-ray photoelectron spectrum (XPS). It counts from the clean face's vacuum level, with the substrate's own lines held where they are on the clean face, as spectra are aligned in practice. A measured spectrum counts from the sample's Fermi level, and so lies several eV lower, so it's the distances between the lines here, the substrate's included, that compare with one. A shift is this line less the other, so that a positive one is a higher binding energy. Its initial-state part is the change in the depth of the shell's Kohn–Sham level without a hole, and its final-state part is the rest, which is negative where the hole is better screened. Satellites, multiplets and vibrations are left out.", "method": "Plane-wave PAW DFT in VASP 6.6.1, in r²SCAN, HSE06 and PBEsol, all on that one structure, with a cutoff of 450 eV, real-space projectors, Gaussian smearing of 0.05 eV, the Γ point, and the Coulomb kernel cut off across the vacuum. The PAW files are O, Si_GW, H, Hf_sv_GW, C and N_GW. Each energy is the difference of two self-consistent total energies, with and without the hole (ΔSCF). The hole is spherical and has no spin, and the rest of the core is frozen. The runs have no spin. The electron leaves the slab. Our own classical correction turns the thin slab, with a hole in every cell, into a thick solid with one hole. It treats the hole as a charge in a layered dielectric (after Komsa and Pasquarello, Phys. Rev. Lett. 110, 095505, 2013), whose permittivity is the slab's own answer to a field in r²SCAN. With a hole the bands' fillings are held, with few or no empty bands, so VASP's warnings of too few bands and of their order are expected. The energy is minimised until a step gains under 3 meV, or for at most 16 steps (twice, if those still gain over 30), in PBEsol from the ground state's orbitals, and then in each other functional from the last one's. That aims at the state which grows out of the ground state, though where the hole pulls an empty level down, electrons can drift into it. Charges are Bader's, from critic2, and count the hole's own. They're only a rough guide to a shift, since a hole makes its atom's basin swell, and the border between two atoms of one element moves easily. So a species' gain of Bader electrons overstates what the hole draws from the slab, most of all where its atom is bonded to the surface. A bond here is a distance within about 0.4 Å of the sum of two covalent radii.", "scale": "The calculation gives only differences, so each functional is made to match one measured line of each element, which no shift depends on: Hf 4f7/2 at 14.2 eV from the Fermi level in hafnium (as given by the X-Ray Data Booklet), with HSE06 made to match r²SCAN on HfCl4 gas instead; N 1s at 405.52 eV in NH3 gas (as given by Jana and Herbert, 2023); C 1s at 290.84 eV in CH4 gas (as given by Wang and Chong, 2025); O 1s at 539.9 eV in H2O gas (as given by Ozaki et al., 2016); Si 2p3/2 at 107.1 eV in SiH4 gas (our estimate from the 107.3 eV that Ozaki et al., 2016 give for Si 2p, which we take for the doublet's centre). ", "known_errors": "Our lab check was on OH, water and small molecules on oxides, half of them on TiO₂. r²SCAN missed 14 measured shifts between two lines of one element in one sample by 0.30 eV on average, or 11% of their mean size (HSE06 by 0.31 eV and PBEsol by 0.29 eV), and by 1.1 at most, and had the right sign in 14 of the 14 of 0.2 eV or more. It missed 4 distances between lines of unlike elements by 0.34 eV on average, or 0.16% (HSE06 by 0.26 eV and PBEsol by 0.53 eV), and by 0.5 at most. That met our own marks. It had no case like this one, with such a species on this sort of substrate, so these values' errors may be larger. A transition metal's own line in a compound is less sure: r²SCAN missed 6 measured shifts of Ti, Cr, Fe and Co between gases by 0.45 eV on average, or 18% (HSE06 by 0.30 eV). The scale of Hf is set in a metallic crystal, and carries over to other materials less well. On such scales r²SCAN's binding energies of gases were off from measurements by -0.1 to +0.1 eV for Sn, -1.2 to -0.3 eV for Ti, -1.1 to -0.3 eV for Cr, +0.3 to +0.4 eV for Fe and +0.2 to +0.9 eV for Co (at most 0.3%), and no other element was tested. A distance between such a line and another element's has that error too, and shifts between like compounds should be surer. On the molecules by which we chose the PAW files, r²SCAN's shifts differed on average from those of all-electron PySCF, whose whole core relaxes, by 0.04 eV for Hf (2%; 3 molecules; 0.25 eV in the final-state part alone), 0.04 eV for N (1%; 8 molecules; 0.02 eV in the final-state part alone), 0.05 eV for C (1%; 10 molecules; 0.03 eV in the final-state part alone), 0.03 eV for O (2%; 8 molecules; 0.05 eV in the final-state part alone) and 0.18 eV for Si (7%; 6 molecules; 0.11 eV in the final-state part alone). In tests on a few insulators and semiconductors, a line moved by 0.03 eV on average and 0.16 at most with the holes twice as far apart, at the same coverage (21 holes, in PBEsol); by 0.03 eV on average and 0.10 at most with a thicker slab (9 holes, in PBEsol); by 0.01 eV on average and 0.08 at most with a finer k-mesh (15 holes, in PBEsol); by 0.03 eV on average and 0.13 at most with a cutoff of 600 eV and exact projectors (9 holes, in r²SCAN). Between our thin slabs of one compound, the distance of the substrate's own lines from each other varies by up to about 0.4 eV (0.7 in SrTiO₃). No shift of a surface species from a free molecule was checked against measurements, and such a one also has the error of the face's vacuum level. The lines are for this coverage, and include the field of the species in the other cells. In three PBEsol tests outside metals, a quarter of the coverage moved a line by 0.14 to 0.37 eV, or 14 to 27% of the species' change to the vacuum level. A line also depends on its structure: bonds 0.02 Å shorter moved one molecule's Hf 4f by 0.22 eV.", "substrate": {"about": "Its own lines are of a hole on one atom near the clean slab's middle, which is only 4 Å under its outermost atoms, moved by their initial-state shifts to the mean of that element's atoms there.", "binding_energy_eV": {"Si 2p3/2": {"r²SCAN": 108.64, "HSE06": 108.69, "PBEsol": 108.4}, "O 1s": {"r²SCAN": 537.97, "HSE06": 537.95, "PBEsol": 537.94}}, "electronic_permittivity_in_the_slab's_middle_in_r²SCAN": 2.2, "change_of_the_vacuum_level_from_the_clean_face's_in_r²SCAN_eV": -0.63}, "lines": [{"line": "Hf 4f7/2", "atom": "Hf1", "which_is": "Hf in C9H17HfN2, bonded to 2 N and 5 C, and to O of the surface", "atoms_like_it_with_itself": 1, "bond_lengths_ang": {"N": [2.01, 2.1], "C": [2.48, 2.48, 2.51, 2.51, 2.53], "surface O": [1.98]}, "height_over_the_clean_face's_outermost_heavy_atom_ang": 1.7, "binding_energy_eV": {"r²SCAN": 21.33, "HSE06": 21.27, "PBEsol": 21.02}, "shifts": [{"from": "free HfCp(NMe2)3's Hf bonded to 3 N and 5 C", "eV": {"r²SCAN": 0.89, "HSE06": 0.89, "PBEsol": 0.85}, "initial-state_part_in_r²SCAN_eV": 1.29, "final-state_part_in_r²SCAN_eV": -0.4}], "in_r²SCAN": {"bader_charge_without_and_with_the_hole_e": [2.34, 2.33], "species'_gain_of_bader_electrons_with_the_hole": 0.19, "correction_for_the_hole's_images_already_included_eV": 2.27}}, {"line": "N 1s", "atom": "N2", "which_is": "N in C9H17HfN2, bonded to 2 C and Hf", "atoms_like_it_with_itself": 2, "bond_lengths_ang": {"C": [1.46, 1.46], "Hf": [2.1]}, "hydrogen_bonds": ["accepted from O, 1.66 Å from the H"], "height_over_the_clean_face's_outermost_heavy_atom_ang": 2.0, "binding_energy_eV": {"r²SCAN": 403.52, "HSE06": 403.58, "PBEsol": 403.69}, "shifts": [{"from": "free HfCp(NMe2)3's N bonded to 2 C and Hf (the mean of 3 such atoms, at 402.88 eV in r²SCAN, which lie from 402.71 to 402.98)", "eV": {"r²SCAN": 0.64, "HSE06": 0.7, "PBEsol": 0.61}, "initial-state_part_in_r²SCAN_eV": 1.11, "final-state_part_in_r²SCAN_eV": -0.47}], "in_r²SCAN": {"bader_charge_without_and_with_the_hole_e": [-1.3, -1.21], "species'_gain_of_bader_electrons_with_the_hole": 0.14, "correction_for_the_hole's_images_already_included_eV": 2.27}}, {"line": "C 1s", "atom": "C3", "which_is": "C in C9H17HfN2, bonded to 3 H and N", "atoms_like_it_with_itself": 4, "bond_lengths_ang": {"H": [1.09, 1.1, 1.1], "N": [1.44]}, "height_over_the_clean_face's_outermost_heavy_atom_ang": 3.0, "binding_energy_eV": {"r²SCAN": 291.12, "HSE06": 291.14, "PBEsol": 291.08}, "shifts": [{"from": "free HfCp(NMe2)3's C bonded to 3 H and N", "eV": {"r²SCAN": 0.37, "HSE06": 0.37, "PBEsol": 0.35}, "initial-state_part_in_r²SCAN_eV": 0.76, "final-state_part_in_r²SCAN_eV": -0.39}], "in_r²SCAN": {"bader_charge_without_and_with_the_hole_e": [0.46, -0.71], "species'_gain_of_bader_electrons_with_the_hole": 0.08, "range_of_the_like_atoms'_initial-state_shifts_from_this_one_eV": [-0.03, 0.11], "correction_for_the_hole's_images_already_included_eV": 2.32}}, {"line": "C 1s", "atom": "C4", "which_is": "C in C9H17HfN2, bonded to H, 2 C and Hf", "atoms_like_it_with_itself": 5, "bond_lengths_ang": {"H": [1.08], "C": [1.42, 1.42], "Hf": [2.51]}, "height_over_the_clean_face's_outermost_heavy_atom_ang": 2.7, "binding_energy_eV": {"r²SCAN": 290.25, "HSE06": 290.37, "PBEsol": 290.28}, "shifts": [{"from": "free HfCp(NMe2)3's C bonded to H, 2 C and Hf", "eV": {"r²SCAN": 0.32, "HSE06": 0.33, "PBEsol": 0.29}, "initial-state_part_in_r²SCAN_eV": 0.8, "final-state_part_in_r²SCAN_eV": -0.48}], "in_r²SCAN": {"bader_charge_without_and_with_the_hole_e": [-0.1, -1.29], "species'_gain_of_bader_electrons_with_the_hole": 0.09, "range_of_the_like_atoms'_initial-state_shifts_from_this_one_eV": [-0.05, 0.03], "correction_for_the_hole's_images_already_included_eV": 2.32}}, {"line": "O 1s", "atom": "O5", "which_is": "surface O bonded to Si, and to Hf of the species", "atoms_like_it_with_itself": 1, "bond_lengths_ang": {"Si": [1.6], "species Hf": [1.98]}, "height_over_the_clean_face's_outermost_heavy_atom_ang": -0.2, "binding_energy_eV": {"r²SCAN": 536.53, "HSE06": 536.5, "PBEsol": 536.56}, "shifts": [{"from": "the substrate's own line", "eV": {"r²SCAN": -1.44, "HSE06": -1.46, "PBEsol": -1.38}, "initial-state_part_in_r²SCAN_eV": -0.71, "final-state_part_in_r²SCAN_eV": -0.73}], "in_r²SCAN": {"bader_charge_without_and_with_the_hole_e": [-1.48, -0.84], "correction_for_the_hole's_images_already_included_eV": 2.13}}], "agreement_of_the_functionals": {"shifts_whose_sign_they_agree_on": 5, "shifts_whose_sign_they_disagree_on": 0, "their_mean_span": "0.05 eV, or 7% of the shifts' mean size"}, "clean_face's_top_atoms'_binding_energies_in_r²SCAN_eV": ["O bonded to H and Si, 0.3 Å deep: 538.52", "O bonded to 2 Si, 1.3 Å deep: 538.13", "O bonded to 2 Si, 1.9 Å deep: 538.04", "O bonded to 2 Si, 2.9 Å deep: 537.98"], "structure": {"about": "In Å, with z along the outward normal. The atoms with lines are numbered, and the rest of the species and the slab's nearest atoms follow.", "cell_ang": [[12.857, 0.0, 0.0], [-2.052, 12.692, 0.0], [0.0, 0.0, 23.0]], "atoms": ["Hf1 0.00 0.00 0.00", "N2 0.46 2.03 0.31", "C3 -2.87 -0.98 1.24", "C4 0.32 -2.27 1.01", "O5 0.05 -0.13 -1.97", "C 1.47 -1.99 0.23", "C 2.15 -0.90 0.84", "C 1.43 -0.53 2.00", "C 0.30 -1.37 2.10", "H 1.77 -2.50 -0.67", "H 3.05 -0.43 0.47", "H 1.69 0.28 2.67", "H -0.45 -1.31 2.87", "H -0.41 -3.03 0.80", "C -0.21 2.81 1.35", "C 1.86 2.43 0.20", "H -1.26 2.52 1.44", "H 0.27 2.68 2.33", "H -0.18 3.88 1.10", "H 2.39 2.34 1.16", "H 2.38 1.83 -0.54", "H 1.94 3.49 -0.11", "N -1.94 -0.16 0.48", "C -2.66 0.82 -0.32", "H -3.60 -1.45 0.57", "H -2.34 -1.76 1.78", "H -3.43 -0.37 1.96", "H -1.96 1.38 -0.96", "H -3.18 1.56 0.31", "H -3.40 0.35 -0.98", "Si -0.10 -0.72 -3.45", "H -0.08 2.85 -1.02", "H -2.53 3.32 -1.84", "O 3.67 0.14 -1.72", "H 3.58 -0.82 -1.78", "O 3.83 -3.13 -2.07", "O 0.48 0.34 -4.54", "O 0.74 -2.10 -3.57", "O -3.47 3.24 -2.11", "O -0.50 3.52 -1.67", "O -1.62 -1.12 -3.82", "O -4.13 -1.23 -3.04", "O -2.94 1.10 -3.63", "O 2.47 1.76 -3.46", "Si 3.81 0.91 -3.15", "Si -3.08 -0.47 -4.01", "H 4.72 -3.14 -1.70", "Si -3.73 2.50 -3.54", "O 1.28 5.10 -3.00", "Si 1.27 1.75 -4.56", "O -5.70 -2.98 -1.71", "O 2.11 -4.25 -3.77"]}, "run_times": ["the ground state of a slab in VASP, in PBEsol and then r²SCAN and then HSE06, with its answer to a field (140 atoms): 1,971 s on 16 vCPUs (AMD EPYC).", "a core hole of a slab in VASP, in PBEsol and then r²SCAN and then HSE06, 5 runs (140 atoms): 1,363 to 2,514 s each on 16 vCPUs (AMD EPYC, Intel Xeon)."]}